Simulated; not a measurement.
{"formula": "CaAlIrO6", "space_group": "P-31c", "property": "Mössbauer parameters", "of": {"nucleus": "193Ir"}, "method": {"name": "r²SCAN", "program": "dft", "known_error": "These runs use the DFT code's usual PAW data, as the ground state did."}, "notes": ["The hyperfine field rests on the calculated magnetic order, leaves out its orbital and dipolar parts, which can be as large, and isn't given as a value. It has hardly been tested at this nucleus, and may be several times off.", "Spin–orbit coupling is left out, which can move the gradients at and beside Ir. In our tests it moved some heavy elements' by next to nothing, and Bi's in Bi₂Se₃ by over half.", "The gradients are those of the magnetic state, whose order, uneven filling of the orbitals or slight distortion can give a site a gradient or an asymmetry that the structure's symmetry forbids.", "The gradient at Ir depends on how its open d shell is filled, which spin–orbit coupling, left out here, can change. In our tests on four salts of Fe with nearly degenerate d orbitals, the splittings were mostly 1.6 to 3 times too large.", "The remaining notes are on the crystal's structure and ground state.", "Without a U, r²SCAN can turn an insulating oxide or halide with moments into a metal.", "The magnetic orders were compared without spin–orbit coupling, which is strong on Ir, and can change which is lowest.", "r²SCAN can give a metal moments that are too large, or that the real one lacks, and can choose the wrong order."], "caution": "The crystal's structure or ground state is in some doubt; see the notes after the results.", "structure": {"cell": {"a": 4.999, "c": 10.068}, "sites": [["Ca", "2b", 0, 0, 0], ["Al", "2c", "1/3", "2/3", 0.25], ["Ir", "2d", "2/3", "1/3", 0.25], ["O", "12i", 0.001, 0.3687, 0.1475]], "relaxed_in": "r²SCAN", "starting_structure": "a calculated one from the Alexandria database"}, "values": {"sites": {"Ir": {"isomer_shift_mm_per_s": 1.5, "quadrupole_splitting_mm_per_s": 1.58, "Vzz_1e21_V_per_m2": 9.95, "asymmetry": 0.41, "Vzz_axis": "towards a neighbouring O", "contact_hyperfine_field_T": null}}}, "ground_state": {"method": "r²SCAN", "program": "dft", "energy_above_hull_meV_per_atom": 70, "magnetic_order": "antiferromagnetic", "kind_of_order_is_decided_in_this_method": false}, "notes_on_the_results": {"notes": ["The parameters are for atoms at rest. Velocities are for the γ ray of 73 keV. The splitting has the sign of eQVzz, for the ground level's tabulated quadrupole moment Q of +751 mb (Stone, IAEA, INDC(NDS)-0833, 2021).", "At Ir the calculation gives a contact hyperfine field of size 53.5 T.", "By Löwdin's projections in the DFT code, Ir's d orbitals hold 6.46 electrons, and dxy + dx²−y² − (dxz + dyz)/2 − dz² is +0.14, with z along the axis of Vzz. These counts move charge from anions to cations, so they compare only between sites with like neighbours, and to about 0.03 electron. A positive imbalance makes Vzz more positive, but uneven p orbitals, which aren't counted, often outweigh it.", "The isomer shift is against Ir metal, from the density at the nucleus by a straight line that is fitted to the measured shifts of 7 sites. So few sites make the known error itself unsure, and five of them are complex ions, which we calculated in salts of our own choice.", "The remaining notes are on the crystal's structure and ground state.", "The magnetic order is undecided, since the states that were compared may fill their orbitals differently.", "In its magnetic order, a distortion strains the crystal by up to 0.5% and shifts atoms by up to 0.02 Å, which is averaged out in the structure that is given.", "We don't give the band gap with spin–orbit coupling, which is in doubt."]}, "run_times": {"this_property": ["r²SCAN single point with electric field gradients (36 atoms, 240 k-points, spin-polarised): 7.5 min on 16 vCPUs (Intel Xeon).", "r²SCAN single point with electric field gradients on a coarser k-mesh as a check (36 atoms, 112 k-points, spin-polarised): 30 s on 16 vCPUs (Intel Xeon).", "r²SCAN single point (36 atoms, 224 k-points, spin-polarised): 87 s on 16 vCPUs (AMD EPYC).", "Together these used 2.5 vCPU-hours."]}}